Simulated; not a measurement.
{"formula": "VNi15Al4", "space_group": "P4/mmm", "property": "electric field gradients and quadrupole couplings", "method": {"name": "r²SCAN", "program": "our DFT code", "known_error": "In our tests on 74 crystals, none a known magnet or with a U, 83 quadrupole couplings lay typically 10% from the measured ones, but small ones can be far off, and in four salts with nearly degenerate d orbitals Fe's Mössbauer splittings were mostly 1.6 to 3 times too large."}, "notes": ["The gradients are for atoms at rest. Vzz is the tensor's principal value of largest size. A coupling is the size of eQVzz/h, for the isotope's tabulated quadrupole moment Q (Stone, IAEA, INDC(NDS)-0833, 2021). A site's number counts its element's sites in the structure's order.", "The gradients are those of the magnetic state, whose order, uneven filling of the orbitals or slight distortion can give a site a gradient or an asymmetry that the structure's symmetry forbids. Where it makes a site's atoms differ, the largest is given. An NQR line leaves out the hyperfine field of that order, which would split it.", "The remaining notes are on the crystal's structure and ground state.", "r²SCAN can give a metal moments that are too large, or that the real one lacks, and can choose the wrong order."], "caution": "Some of these results are doubtful; see the notes after them.", "values": {"sites": {"V": {"Vzz_1e21_V_per_m2": 0.76, "asymmetry": 0.0, "isotope": "51V", "quadrupole_coupling_size_MHz": 0.95, "highest_NQR_line_MHz": 0.204}, "Ni1": {"Vzz_1e21_V_per_m2": -4.06, "asymmetry": 0.0, "isotope": "61Ni", "quadrupole_coupling_size_MHz": 15.9, "highest_NQR_line_MHz": 7.96}, "Ni2": {"Vzz_1e21_V_per_m2": -1.32, "asymmetry": 0.24, "isotope": "61Ni", "quadrupole_coupling_size_MHz": 5.15, "highest_NQR_line_MHz": 2.6}, "Ni3": {"Vzz_1e21_V_per_m2": -2.52, "asymmetry": 0.0, "isotope": "61Ni", "quadrupole_coupling_size_MHz": 9.88, "highest_NQR_line_MHz": 4.94}, "Ni4": {"Vzz_1e21_V_per_m2": -1.26, "asymmetry": 0.0, "isotope": "61Ni", "quadrupole_coupling_size_MHz": 4.93, "highest_NQR_line_MHz": 2.46}, "Ni5": {"Vzz_1e21_V_per_m2": -3.14, "asymmetry": 0.09, "isotope": "61Ni", "quadrupole_coupling_size_MHz": 12.3, "highest_NQR_line_MHz": 6.15}, "Ni6": {"Vzz_1e21_V_per_m2": -1.92, "asymmetry": 0.32, "isotope": "61Ni", "quadrupole_coupling_size_MHz": 7.54, "highest_NQR_line_MHz": 3.83}, "Al1": {"Vzz_1e21_V_per_m2": 0.04}, "Al2": {"Vzz_1e21_V_per_m2": -0.02}}}, "structure": {"cell": {"a": 3.526, "c": 17.57}, "sites": [["V", "1a", 0, 0, 0], ["Ni", "1c", 0.5, 0.5, 0], ["Ni", "2e", 0, 0.5, 0.5], ["Ni", "2h", 0.5, 0.5, 0.1988], ["Ni", "2h", 0.5, 0.5, 0.3994], ["Ni", "4i", 0, 0.5, 0.0976], ["Ni", "4i", 0, 0.5, 0.2996], ["Al", "2g", 0, 0, 0.2006], ["Al", "2g", 0, 0, 0.3998]], "relaxed_in": "r²SCAN", "starting_structure": "a calculated one from the Materials Project"}, "ground_state": {"method": "r²SCAN", "program": "our DFT code", "energy_above_hull_meV_per_atom": 0, "magnetic_order": "ferromagnetic", "kind_of_order_is_decided_in_this_method": false}, "notes_on_the_results": {"notes": ["By Löwdin's projections, Al1's p orbital along the axis of Vzz holds 0.87 electrons, and the two across it 0.85 each on average; Al2's p orbital along the axis of Vzz holds 0.84 electrons, and the two across it 0.84 each on average. These counts move charge from anions to cations, so they compare only between sites with like neighbours, and to about 0.03 electron. In our tests an imbalance of under 0.2 electron followed the gradient poorly.", "The gradient at Ni1, Ni2, Ni3, Ni4, Ni5 and Ni6 is less sure than the known error says. In our repeats of gradients over 0.3 × 10²¹ V/m² that passed our other checks, our DFT code's and VASP's sizes differed by over a quarter at 17 of 48 sites of Ni and 12 of 44 of Ir, against 4% of all others.", "At V, Ni1, Ni2, Ni3, Ni4, Ni5 and Ni6, a coarser mesh of k-points may change the gradient by up to a quarter, or by 0.04 × 10²¹ V/m² where it is small.", "At Al1 the asymmetry comes out as 0.00, with Vzz along c, and 27Al's coupling and highest NQR line as 0.134 and 0.04 MHz. Only Vzz is given as a value, and it shows only that the gradient is near zero, since in a metal so small a one may be mostly the k-mesh's noise.", "At Al2 the asymmetry comes out as 0.00, with Vzz along c, and 27Al's coupling and highest NQR line as 0.084 and 0.025 MHz. Only Vzz is given as a value, and it shows only that the gradient is near zero, since in a metal so small a one may be mostly the k-mesh's noise.", "The remaining notes are on the crystal's structure and ground state.", "The magnetic order is undecided, since the lowest states are too close to rank with confidence."]}, "run_times": {"this_property": ["Our DFT code, r²SCAN single point with electric field gradients, 2 runs (20 atoms, spin-polarised): 49 s (392 k-points) and 70 s (900 k-points) on 16 vCPUs.", "Our DFT code, r²SCAN single point (20 atoms, 968 k-points, spin-polarised): 97 s on 16 vCPUs (AMD EPYC).", "Together these used 58 vCPU-minutes."]}}